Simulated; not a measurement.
{"formula": "Cs2Pt", "space_group": "P6_3/mmc", "property": "phonon spectrum", "method": {"name": "harmonic phonons by finite displacements in r²SCAN", "program": "Our DFT code for the forces and phonopy 4.13 for the interpolation, with our own scripts for the force constants and sums", "known_error": "In our tests of r²SCAN, 11 of 136 crystals with a measured structure had an imaginary mode, and in 7 crystals whose lowest mode was at 20i to 73i cm⁻¹, VASP's lay within 9 cm⁻¹ of it."}, "notes": ["The force constants are from frozen waves at 8 distinct wavevectors, on a superlattice that is at least 15 Å across.", "The LO–TO splitting is from Born charges and ε∞ found by perturbation theory in our DFT code with r²SCAN.", "The optical frequencies at Γ are without the shift of the longitudinal modes.", "The zone's boundary is listed only where a wave doubles the cell.", "The dispersion's lines are in the reciprocal axes of the conventional cell, and run from Γ up to the wave that doubles the primitive cell. A point with * is interpolated, which is least sure for the lowest branches, and can make a real mode imaginary. At ζ = 0 the longitudinal modes have their shift for that direction.", "A negative frequency is an imaginary one.", "The values leave out spin–orbit coupling.", "The remaining notes are on the crystal's structure and ground state.", "A real form can lie above another if it is made at high pressure or temperature. DFT can also misrank two forms, as r²SCAN puts rutile above anatase, and hcp Co above bcc.", "In an intermetallic compound, boride, carbide or silicide of a transition metal, the gap in r²SCAN can be too wide as well as too narrow.", "With spin–orbit coupling a gap in r²SCAN is usually too narrow, so it needn't be nearer the real one than the gap without."], "caution": "Some of these results are doubtful; see the notes after them.", "structure": {"cell": {"a": 5.776, "c": 7.898}, "sites": [["Cs", "2a", 0, 0, 0], ["Cs", "2c", "1/3", "2/3", 0.25], ["Pt", "2d", "1/3", "2/3", 0.75]], "relaxed_in": "r²SCAN", "starting_structure": "a calculated one from the Materials Project"}, "values": {"has_imaginary_modes": true, "most_imaginary_frequency_cm-1": -26, "most_imaginary_at": "M", "highest_frequency_cm-1": 92, "optical_frequencies_at_gamma_cm-1": [23, 34, 37, 37, 42, 42, 44, 44, 51, 53, 74, 74, 77, 81, 81], "highest_longitudinal_frequency_at_gamma_cm-1": 86, "frequencies_at_zone_boundary_cm-1": {"M": [-26, -2, 28, 28, 31, 39, 40, 42, 43, 46, 46, 57, 65, 69, 73, 78, 83, 92], "L": [6, 6, 19, 19, 29, 29, 46, 46, 48, 48, 53, 53, 65, 65, 78, 78, 86, 86], "A": [24, 24, 24, 24, 28, 28, 44, 44, 44, 44, 53, 53, 70, 70, 78, 78, 78, 78]}, "dispersion_cm-1": {"(ζ, 0, 0)": {"ζ = 0": [0, 0, 0, 23, 34, 37, 37, 42, 42, 44, 51, 53, 69, 75, 75, 77, 81, 86], "ζ = 1/8*": [5, 10, 17, 24, 28, 34, 39, 40, 42, 45, 53, 55, 64, 72, 74, 81, 83, 86], "ζ = 1/4*": [6, 8, 21, 27, 30, 31, 37, 43, 46, 46, 50, 55, 60, 70, 74, 82, 83, 88], "ζ = 3/8*": [-22, 5, 25, 30, 30, 35, 38, 43, 46, 46, 48, 54, 64, 69, 73, 80, 82, 91], "ζ = 1/2": [-26, -2, 28, 28, 31, 39, 40, 42, 43, 46, 46, 57, 65, 69, 73, 78, 83, 92]}, "(ζ, ζ, 0)": {"ζ = 0": [0, 0, 0, 23, 34, 37, 37, 42, 42, 44, 51, 53, 69, 75, 75, 77, 81, 86], "ζ = 1/6": [7, 14, 20, 24, 29, 33, 35, 43, 44, 49, 52, 56, 61, 62, 79, 80, 84, 88], "ζ = 1/4*": [-18, 17, 23, 26, 30, 30, 34, 42, 50, 51, 52, 55, 59, 63, 75, 82, 85, 89], "ζ = 1/3": [-12, -12, 26, 27, 27, 33, 33, 42, 51, 51, 51, 58, 60, 60, 74, 86, 86, 87], "ζ = 1/2": [-26, -2, 28, 28, 31, 39, 40, 42, 43, 46, 46, 57, 65, 69, 73, 78, 83, 92]}, "(0, 0, ζ)": {"ζ = 0": [0, 0, 0, 34, 37, 37, 42, 42, 44, 44, 51, 51, 65, 75, 75, 77, 81, 81], "ζ = 1/8*": [7, 7, 9, 34, 35, 35, 42, 42, 44, 44, 51, 51, 65, 75, 75, 77, 80, 80], "ζ = 1/4*": [13, 13, 17, 33, 33, 33, 43, 43, 44, 44, 52, 52, 66, 75, 76, 76, 80, 80], "ζ = 3/8*": [19, 19, 23, 29, 29, 31, 44, 44, 44, 44, 52, 53, 67, 73, 77, 77, 79, 79], "ζ = 1/2": [24, 24, 24, 24, 28, 28, 44, 44, 44, 44, 53, 53, 70, 70, 78, 78, 78, 78]}}, "density_of_states": {"bin_width_cm-1": 5, "percent_of_modes": [0, 1, 3, 3, 4, 9, 7, 4, 8, 8, 9, 5, 7, 2, 1, 8, 8, 5, 1], "percent_imaginary": 4.9}, "mean_frequency_cm-1": null, "zero_point_energy_meV_per_atom": null, "vibrational_entropy_J_per_K_mol_atoms": null, "isochoric_heat_capacity_J_per_K_mol_atoms": null}, "ground_state": {"method": "r²SCAN", "program": "our DFT code", "energy_above_hull_meV_per_atom": 66, "magnetic_order": "none"}, "notes_on_the_results": {"notes": ["There are imaginary modes at 4 of the 8 wavevectors that were calculated. The lowest calculated mode is 26i cm⁻¹ at M. It has 100% of its kinetic energy on Cs. Cs moves furthest. So the crystal would distort at 0 K, unless zero-point motion prevents it. Heat can make such a structure stable, which harmonic phonons can't show.", "The sums over the modes don't count as values, since they need every mode to be real. With every imaginary mode, which is 4.9% of all, taken as a real one of the same size, the sums over the zone give a mean frequency of 49 cm⁻¹, a zero-point energy of 9.1 meV per atom, and at 298 K an entropy of 64.8 and a heat capacity of 24.8 J/(K·mol of atoms).", "The remaining notes are on the crystal's structure and ground state.", "Another structure of this formula, one from our own calculations in space group Pnma, lies 35 meV per atom below the crystal."]}, "run_times": {"this_property": ["Our DFT code, r²SCAN single point, 7 runs (6 atoms, 144 k-points): 12 to 36 s each on 4 vCPUs (AMD EPYC), summing to 3.5 min.", "Our DFT code, r²SCAN single point, 20 runs: from 14 s (12 atoms, 72 k-points) to 62 s (36 atoms, 24 k-points) on 16 vCPUs (AMD EPYC), summing to 10 min.", "Our DFT code, r²SCAN DFPT permittivity and Born charges with their ground state (6 atoms, 100 k-points, further k-points of its own for the field's response): 48 s on 4 vCPUs (AMD EPYC).", "phonopy, phonon spectrum and thermal properties from given force constants (6 atoms): 2 s on 4 vCPUs (AMD EPYC).", "phonopy, phonon density of states from given force constants (6 atoms): 2 s on 4 vCPUs (AMD EPYC).", "phonopy, phonon dispersion from given force constants (6 atoms): 2 s on 4 vCPUs (AMD EPYC).", "Together these used 3.1 vCPU-hours."]}}